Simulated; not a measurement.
{"formula": "MgFe(SeO4)2", "space_group": "I-4m2", "property": "band gap and magnetic moments under pressure", "method": {"name": "r²SCAN+U (U = 2.5 eV on Fe), from cells of slightly less and more volume with the shape and atoms relaxed, at 0 K", "program": "dft", "known_error": "In our tests of r²SCAN on nine mostly stiff crystals without moments, the gap's dE/d ln V was on average 1.0 eV from the measured one and its dE/dP 7 meV per GPa, though a soft crystal's error per GPa can be many times that, and those tests say nothing of a magnet's slopes."}, "notes": ["The remaining notes are on the crystal's structure and ground state.", "In our tests on oxides, the gap in r²SCAN with a U missed measured ones by 0.5 eV on average, and was about as often too wide as too narrow.", "r²SCAN+U can choose the wrong magnetic order, or give one to a crystal that really has none."], "values": {"gap_slope_with_pressure_meV_per_GPa": -24.9, "gap_slope_with_log_volume_eV": 2.14, "least_direct_gap_slope_with_log_volume_eV": 1.87, "log_moment_slope_with_log_volume": 0.02, "hydrostatic_bulk_modulus_GPa": 85.8}, "structure": {"cell": {"a": 6.816, "c": 6.03}, "sites": [["Mg", "2a", 0, 0, 0], ["Fe", "2c", 0, 0.5, 0.25], ["Se", "2b", 0, 0, 0.5], ["Se", "2d", 0, 0.5, 0.75], ["O", "8i", 0.1837, 0, 0.677], ["O", "8i", 0.3149, 0, 0.0749]], "relaxed_in": "r²SCAN+U (U = 2.5 eV on Fe)", "starting_structure": "a calculated one from the Alexandria database"}, "ground_state": {"method": "r²SCAN+U", "program": "dft", "energy_above_hull_meV_per_atom": 132, "band_gap_eV": 1.81, "magnetic_order": "antiferromagnetic"}, "notes_on_the_results": {"notes": ["With 2% less and more volume (steps of 0.02 in ln V), and the shape and atoms relaxed, in the same magnetic order, the pressure changes by +1.86 and −1.57 GPa, which is a bulk modulus of 85.8 GPa. Each 1% of volume changes a by 0.50% and c by 0.01%.", "The r²SCAN+U gap changes by −42 meV when squeezed and by +44 meV when stretched, so dE/d ln V is 2.14 eV and dE/dP is −24.9 meV per GPa.", "The least direct gap changes by −36 meV when squeezed and by +38 meV when stretched, so its dE/d ln V is 1.87 eV and its dE/dP is −21.7 meV per GPa.", "The integral of the spin density's size, which is 0.33 μB per atom, changes by −0.05% when squeezed and by +0.04% when stretched, so d ln m/d ln V is 0.02."]}, "run_times": {"this_property": ["r²SCAN+U relaxation in a fixed cell, 6 runs (24 atoms, 144 k-points, spin-polarised): from 56 s (2 steps) to 94 s (3 steps) on 16 vCPUs (Intel Xeon), summing to 7.0 min.", "r²SCAN+U single point with band energies, 3 runs (24 atoms, 144 k-points, bands at 53 k-points, spin-polarised): 66 to 93 s each on 16 vCPUs (Intel Xeon), summing to 4.0 min.", "Together these used 2.9 vCPU-hours."]}}